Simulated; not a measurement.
{"formula": "RbTlMgBr6", "space_group": "P312", "property": "band gap", "method": {"name": "HSE06, without phonons or spin–orbit coupling, but for the values that name the coupling", "program": "dft", "known_error": "In our tests on 150 semiconductors to which it gave 1 to 4 eV, HSE06 missed the measured gap by 0.3 eV on average, and was up to about 1 eV too narrow in ionic ones."}, "notes": ["HSE06's band edges were sought on its k-mesh, at points where the ground state's bands lie at or near their edges, and where its own levels pointed to a narrower gap. So a place that symmetry doesn't fix is usually taken from those bands, and is only rough.", "The change that spin–orbit coupling makes to the gap is from HSE06 made self-consistent with it.", "In our tests on 16 gaps under 4 eV, HSE06 with the coupling was 0.2 eV narrower than measured on average, and it can be 1 eV narrower in an ionic crystal.", "Coordinates of k are in the reciprocal axes of the conventional cell."], "structure": {"cell": {"a": 6.996, "c": 7.454}, "sites": [["Rb", "1a", 0, 0, 0], ["Tl", "1d", "1/3", "2/3", 0.5], ["Mg", "1f", "2/3", "1/3", 0.5], ["Br", "6l", 0.3755, 0.01, 0.2886]], "relaxed_in": "r²SCAN+rVV10", "starting_structure": "a calculated one from the Alexandria database"}, "values": {"band_gap_eV": 2.69, "gap_type": "indirect, but nearly direct", "valence_top_at": "near k = (0, 0, 0.33)", "conduction_bottom_at": "Γ", "least_direct_gap_eV": 2.7, "least_direct_gap_at": "Γ", "band_gap_with_spin_orbit_eV": 2.55, "least_direct_gap_with_spin_orbit_eV": 2.57}, "ground_state": {"method": "r²SCAN+rVV10", "program": "dft", "energy_above_hull_meV_per_atom": 29, "band_gap_eV": 2.04, "band_gap_with_spin_orbit_eV": 1.92, "magnetic_order": "none"}, "notes_on_the_results": {"notes": ["At their nearest, the two edges' k-points lie 0.28 Å⁻¹ apart."]}, "run_times": {"this_property": ["HSE06 single point with band energies (9 atoms, 48 k-points, bands at 4 k-points): 17 s on 16 vCPUs (AMD EPYC).", "HSE06 single point (9 atoms, 3×3×3 k-mesh): 5 s on 16 vCPUs (AMD EPYC).", "HSE06+SOC single point (9 atoms, 3×3×3 k-mesh): 2.4 min on 16 vCPUs (Intel Xeon).", "Together these used 44 vCPU-minutes."]}}